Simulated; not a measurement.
{"formula": "Ba3NpZr2O9", "space_group": "P-3m1", "property": "relaxed structure and formation energy", "method": {"name": "r²SCAN+U (U = 1 eV on Np)", "program": "dft", "known_error": "On 18 oxides and halides of Np and Pu in our tests, each left out of the fit of its elements' energies, it missed measured formation enthalpies by 0.04 eV per atom on average, but, partly against estimated enthalpies, it put some halides 0.05 to 0.27 too low."}, "notes": ["A learned potential took the relaxation's first steps, and DFT finished it. No distortion of lower symmetry was looked for, except any that an order of spins or orbitals brings, so the crystal may be unstable against one.", "The values with spin–orbit coupling rest on a further run, with no atom moved and the spins started along c. All the others leave it out.", "The hull is built from a list of measured and predicted phases of these elements, in the same method. Most of those were relaxed by a learned potential and then loosely by DFT, which in a few left the potential's cell as it was.", "The energies of the metals with a U, and of O₂, F₂ and Cl₂, each have a shift that is fitted to measured formation enthalpies.", "A label such as Ba1 counts that element's sites, in the structure's order.", "The formation energy is relative to bcc Ba, Np's fitted energy, ω-Zr (not its usual form) and O₂'s fitted energy.", "Our list of phases has no other structure of this formula, so none was compared.", "The moments on neptunium are the spins alone, without the orbital moment, which opposes the spin and is usually as large or larger. The real moments on neptunium, and their order, may be quite different, or they may vanish.", "Neptunium has no stable isotope, so this crystal is radioactive.", "Its gap is called direct or indirect in the zone of the magnetic cell, which is twice as large as the crystal's primitive cell and folds its bands.", "The formation energy isn't corrected for spin–orbit coupling.", "In our tests on NpO₂ and PuO₂, the gap in r²SCAN+U was 0.9 to 1.4 eV too narrow (against the measured gaps in McCleskey et al., J. Appl. Phys. 113, 013515, 2013).", "With spin–orbit coupling a gap in r²SCAN+U is usually too narrow, so it needn't be nearer the real one than the gap without.", "r²SCAN+U can choose the wrong magnetic order, or give one to a crystal that really has none."], "caution": "Some of these results are doubtful; see the notes after them.", "values": {"formation_energy_eV_per_atom": -3.586, "energy_above_hull_meV_per_atom": 19, "band_gap_eV": 2.46, "gap_is_direct": false, "least_direct_gap_eV": 2.47, "density_g_per_cm3": 6.87, "volume_Å3_per_atom": 15.71, "magnetic_order": "antiferromagnetic", "kind_of_order_is_decided_in_this_method": false, "net_moment_μB_per_formula_unit": 0.0, "band_gap_with_spin_orbit_eV": 2.22, "dimensions_of_bonding": 3, "is_polar": false, "nearest_neighbours_Å": {"Zr–O": 2.09, "Np–O": 2.22, "Ba–O": 2.99}, "neighbours": {"Ba1": "12 O (6 at 3.01 and 6 at 3.03 Å) [BaO₁₂ cuboctahedron]", "Ba2": "12 O (3 at 2.99, 6 at 3.03 and 3 at 3.10 Å) [BaO₁₂ cuboctahedron]", "Np": "6 O at 2.22 Å [NpO₆ octahedron]", "Zr": "6 O (3 at 2.09 and 3 at 2.12 Å) [ZrO₆ octahedron]", "O1": "2 Zr at 2.12 Å (180° apart) and 4 Ba (2 at 2.99 and 2 at 3.03 Å)", "O2": "1 Zr at 2.09 Å, 1 Np at 2.22 Å and 4 Ba (1 at 3.01, 2 at 3.03 and 1 at 3.10 Å)"}, "shortest_distances_of_other_pairs_Å": {"Ba–Zr": 3.62, "Ba–Np": 3.72}, "lowest_mixture_of_other_formulas": [{"formula": "BaZrO3", "space_group": "Pm-3m", "share_of_atoms": 0.667, "formation_energy_eV_per_atom": -3.685, "structure_is_from": "the Materials Project"}, {"formula": "BaNpO3", "space_group": "Pnma", "share_of_atoms": 0.333, "formation_energy_eV_per_atom": -3.444, "structure_is_by_analogy": true}], "energy_above_that_mixture_meV_per_atom": 19}, "structure": {"cell": {"a": 6.05, "c": 7.434}, "sites": [["Ba", "1a", 0, 0, 0], ["Ba", "2d", "1/3", "2/3", 0.3264], ["Np", "1b", 0, 0, 0.5], ["Zr", "2d", "1/3", "2/3", 0.8388], ["O", "3e", 0.5, 0, 0], ["O", "6i", 0.1715, 0.8285, 0.6754]], "relaxed_in": "r²SCAN+U (U = 1 eV on Np)", "before_relaxation": {"source": "a calculated one from the Alexandria database", "space_group": "P-3m1", "cell": {"a": 6.097, "c": 7.482}, "sites": [["Ba", "1a", 0, 0, 0], ["Ba", "2d", "1/3", "2/3", 0.3289], ["Np", "1b", 0, 0, 0.5], ["Zr", "2d", "1/3", "2/3", 0.8381], ["O", "3e", 0.5, 0, 0], ["O", "6i", 0.17, 0.83, 0.6725]]}}, "notes_on_the_results": {"notes": ["The lowest orders that were compared lie within 1 meV per magnetic atom of each other, so in this method the crystal would order only below about 10 K, if at all, unless other pairs of spins couple more strongly.", "Through its 12 O, Ba1 shares faces with 6 Ba, 2 Np and 6 Zr, and corners with 12 Ba. Through its 12 O, Ba2 shares faces with 6 Ba, 3 Np and 5 Zr, and corners with 12 Ba. Through its 6 O, Np shares faces with 8 Ba, and corners with 6 Zr. Through its 6 O, Zr shares faces with 8 Ba, and corners with 3 Np and 3 Zr (Zr–O–Zr 180°).", "The magnetic order is undecided, since the lowest states are too close to rank with confidence.", "The gap depends on the order: in r²SCAN+U and on the same k-points, another state, with a net moment of 3.0 μB per formula unit, has a gap that is 0.11 eV narrower.", "Occupations of the f shells' natural orbitals, out of 1 for each spin, with U = 1 eV on Np: Np, majority 0.99 × 3, 0.14 × 3, 0.00 and minority 0.11 × 3, 0.04 × 3, 0.00. These 5f orbitals are found without spin–orbit coupling, which would mix them, so the real states are combinations of them.", "The electrons with a U may settle in several states, and this is the lowest that a search found in this cell."]}, "run_times": {"relaxation_and_ground_state": ["The learned potential PET-OMat, first guess at the structure, which DFT may not use (15 atoms): 12 s on 4 vCPUs (AMD EPYC).", "r²SCAN+U single point, 13 runs: from 7 s (15 atoms, 36 k-points, light settings) to 71 s (15 atoms, 144 k-points, spin-polarised) on 4 vCPUs (Intel Xeon), summing to 9.5 min.", "r²SCAN+U single point, 3 runs (30 atoms, spin-polarised): from 22 s (32 k-points, light settings) to 1.8 min (72 k-points) on 16 vCPUs (Intel Xeon), summing to 3.3 min.", "r²SCAN+U search for the lowest filling of the orbitals, 2 runs (spin-polarised, light settings): 26 s (15 atoms, 18 k-points) and 52 s (30 atoms, 8 k-points) on 4 vCPUs (Intel Xeon).", "r²SCAN+U relaxation (15 atoms, 36 k-points, spin-polarised, 8 steps): 2.2 min on 4 vCPUs (Intel Xeon).", "r²SCAN+U single point with band energies, 3 runs (30 atoms, spin-polarised): from 43 s (18 k-points, bands at 11 k-points) to 2.4 min (72 k-points, bands at 35 k-points) on 16 vCPUs (Intel Xeon), summing to 5.2 min.", "r²SCAN+U+SOC single point with band energies, 2 runs (30 atoms, 18 k-points): 7.8 min (bands at 11 k-points) and 54 min (with a search for the band edges over many further k-points) on 16 vCPUs (Intel Xeon).", "Together these used 20 vCPU-hours."]}}